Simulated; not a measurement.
{"formula": "Sc2Ag4Zn5", "space_group": "Fmmm", "property": "relaxed structure and formation energy", "method": {"name": "r²SCAN", "program": "dft", "known_error": "On alloys and other crystals with few anions or none in our tests, it missed measured formation enthalpies by 0.05 eV per atom and volumes by 1.5% on average. Its competing phases and elements may have used any of our builds. Put on one zero, their energies agreed within 0.13 meV per atom in nine of ten, but about one magnetic run in fifty ended in another state."}, "notes": ["The hull is built from a list of measured and predicted phases of these elements, in the same method. Most of those were relaxed by a learned potential and then loosely by DFT, which in a few left the potential's cell as it was.", "In our tests the cohesive energies of 22 transition metals missed by 0.4 eV per atom on average, and a compound carries its elements' errors in proportion.", "The states at the Fermi level are averaged over about 0.1 eV.", "A label such as Zn1 counts that element's sites, in the structure's order.", "The formation energy is relative to hcp Sc (ferromagnetic in r²SCAN, unlike the real metal; the moments lower that metal by about 40 meV per Sc atom), fcc Ag and hcp Zn.", "Our list of phases has no other structure of this formula, so none was compared."], "caution": "Some of these results are doubtful; see the notes after them.", "values": {"formation_energy_eV_per_atom": -0.156, "energy_above_hull_meV_per_atom": 94, "cohesive_energy_eV_per_atom": 2.6, "band_gap_eV": 0.0, "states_at_fermi_level_per_eV_per_atom": 0.57, "unenhanced_sommerfeld_coefficient_mJ_per_K2_per_mol_of_atoms": 1.35, "density_g_per_cm3": 7.1, "volume_Å3_per_atom": 18.04, "magnetic_order": "none", "dimensions_of_bonding": 3, "is_polar": false, "nearest_neighbours_Å": {"Zn–Zn": 2.53, "Ag–Zn": 2.59, "Sc–Ag": 2.97}, "neighbours": {"Sc": "6 Ag (2 at 2.97 and 4 at 3.00 Å), 10 Zn (4 at 3.08, 2 at 3.13 and 4 at 3.66 Å) and 1 Sc at 3.53 Å", "Ag": "5 Zn (2 at 2.59, 1 at 2.70 and 2 at 2.74 Å), 3 Ag (1 at 2.85 and 2 at 2.99 Å) and 3 Sc (1 at 2.97 and 2 at 3.00 Å)", "Zn1": "4 Zn at 2.53 Å, 4 Ag at 2.70 Å and 4 Sc at 3.13 Å [icosahedron]", "Zn2": "4 Zn (2 at 2.53 and 2 at 2.59 Å), 4 Ag at 2.74 Å and 4 Sc at 3.08 Å [icosahedron]", "Zn3": "2 Zn at 2.59 Å, 4 Ag at 2.59 Å and 4 Sc at 3.66 Å"}, "lowest_mixture_of_other_formulas": [{"formula": "ScZn3", "space_group": "Pnma", "share_of_atoms": 0.485, "formation_energy_eV_per_atom": -0.359, "structure_is_by_analogy": true}, {"formula": "Sc2Ag4Zn3", "space_group": "Fmmm", "share_of_atoms": 0.273, "formation_energy_eV_per_atom": -0.276, "structure_is_by_analogy": true}, {"formula": "Ag", "share_of_atoms": 0.242}], "energy_above_that_mixture_meV_per_atom": 94}, "structure": {"cell": {"a": 5.172, "b": 8.694, "c": 17.648}, "sites": [["Sc", "8i", 0, 0, 0.3999], ["Ag", "16m", 0, 0.1639, 0.1301], ["Zn", "4a", 0, 0, 0], ["Zn", "8e", 0.25, 0.25, 0], ["Zn", "8f", 0.25, 0.25, 0.25]], "relaxed_in": "r²SCAN", "before_relaxation": {"source": "a guess, made by putting other elements into a known structure and scaling its cell", "space_group": "Fmmm", "cell": {"a": 5.447, "b": 9.108, "c": 16.17}, "sites": [["Sc", "8i", 0, 0, 0.3652], ["Ag", "16m", 0, 0.1522, 0.1306], ["Zn", "4a", 0, 0, 0], ["Zn", "8e", 0.25, 0.25, 0], ["Zn", "8f", 0.25, 0.25, 0.25]]}}, "notes_on_the_results": {"notes": ["DFT reaches this structure both by itself and after a learned potential has taken the relaxation's first steps. No distortion of lower symmetry was looked for, except any that an order of spins or orbitals brings, so the crystal may be unstable against one.", "The crystal's relaxation moved far from the starting structure.", "No lower state came from starting with parallel or opposed spins."]}, "run_times": {"relaxation_and_ground_state": ["The learned potential PET-MAD, first guess at the structure, which DFT may not use (11 atoms): 12 s on 4 vCPUs (Intel Xeon).", "r²SCAN single point, 10 runs (11 atoms): from 10 s (189 k-points, light settings) to 54 s (189 k-points, spin-polarised, light settings) on 4 vCPUs, summing to 3.6 min.", "r²SCAN single point, 4 runs (22 atoms, spin-polarised, light settings): from 16 s to 19 s (both of those: 80 k-points) on 16 vCPUs (AMD EPYC), summing to 69 s.", "r²SCAN relaxation, 2 runs (11 atoms): 10 s (448 k-points, 4 steps) and 13 s (240 k-points, 6 steps) on 16 vCPUs (AMD EPYC).", "r²SCAN relaxation, 2 runs (11 atoms): 17 s (96 k-points, 3 steps) and 22 s (75 k-points, 7 steps) on 4 vCPUs (AMD EPYC).", "r²SCAN single point with band energies (11 atoms, 256 k-points, bands at 192 k-points): 12 s on 16 vCPUs (AMD EPYC).", "Together these used 46 vCPU-minutes."]}}